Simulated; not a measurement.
{"formula": "ZnGeF4", "space_group": "C2/c", "property": "lattice thermal conductivity", "of": {"temperature_K": 300}, "method": {"name": "the phonons' Boltzmann equation by relaxation times, with three-phonon and isotope scattering, and wave-like tunnelling between branches, on forces from r²SCAN+rVV10", "program": "The DFT code and phono3py 4.13, with our own scripts for the force constants", "known_error": "In our tests near 300 K, some in PBEsol, crystals that were too anharmonic for this method or had imaginary modes came out at 0.3 to 4 times the measured value."}, "notes": ["The crystal is taken as perfectly ordered, and any mixing of its elements on one kind of site, as in a solid solution, would usually lower the conductivity, and greatly if their masses differ widely.", "An element's sites are numbered in the order in which the structure lists them.", "Wavevectors q are in the reciprocal axes of the conventional cell.", "The remaining notes are on the crystal's structure and ground state.", "The gap of a halide in r²SCAN+rVV10 is typically 25 to 35% too narrow, by our tests."], "caution": "Some of these results are doubtful; see the notes after them.", "structure": {"cell": {"a": 6.722, "b": 13.923, "c": 4.52, "beta": 129.4}, "sites": [["Zn", "4e", 0, 0.1885, 0.25], ["Ge", "4e", 0, 0.5921, 0.25], ["F", "8f", 0.1464, 0.3041, 0.6452], ["F", "8f", 0.181, 0.1085, 0.6918]], "relaxed_in": "r²SCAN+rVV10", "starting_structure": "a calculated one from the Alexandria database"}, "values": {"conductivity_W_per_m_K": null}, "ground_state": {"method": "r²SCAN+rVV10", "program": "dft", "energy_above_hull_meV_per_atom": 136, "magnetic_order": "none"}, "notes_on_the_results": {"notes": ["The conductivity isn't settled, since the fitted force constants give imaginary phonons, among them one of 3i cm⁻¹ at q = (0, 1/3, 0) (in the Brillouin zone of C2/c), with 36% of its kinetic energy on F (18% on F2 and 18% on F1), 34% on Ge and 30% on Zn, which may be the fit's error or a real instability.", "With the imaginary modes simply left out, phono3py gives 2.0 W/(m K) at 300 K, as a mean over directions, with principal values from 0.72 to 2.9. That is by relaxation times and tunnelling, and without four-phonon scattering. It may be far off, and counts as no value. In our test in DFT, five real crystals with modes of up to 110i cm⁻¹ came out at 0.3 to 1.9 times their measured conductivities.", "In its harmonic spectrum, by frozen waves, a mode at Γ or on the zone's boundary is too soft, beside the calculation's noise, to be sure of its frequency or that it's real."]}, "run_times": {"this_property": ["Drawing of randomly displaced supercells: 2 s on 4 vCPUs (AMD EPYC).", "r²SCAN+rVV10 single point, 98 runs: from 5 s (48 atoms, 6 k-points) to 18 s (60 atoms, 6 k-points) on 16 vCPUs, summing to 14 min.", "r²SCAN+rVV10 single point, 24 runs: from 9 s (36 atoms, 2×2×2 k-mesh) to 16 s (36 atoms, 9 k-points) on 4 vCPUs, summing to 5.0 min.", "r²SCAN DFPT permittivity and Born charges with their ground state (12 atoms, 60 k-points, further k-points of its own for the field's response): 11 s on 16 vCPUs (AMD EPYC).", "phono3py, harmonic phonons, after a fit of force constants to given forces (12 atoms, 702 q-points): 68 s on 16 vCPUs (Intel Xeon).", "phono3py, phonon Boltzmann transport by relaxation times with three-phonon scattering, after a fit of force constants to given forces (12 atoms, 702 q-points): 3.1 min on 16 vCPUs (Intel Xeon).", "Together these used 5.3 vCPU-hours."]}}